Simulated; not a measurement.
{"property": "XPS core-level shifts at a defect", "host": "wurtzite AlN", "formula": "AlN", "space_group": "P6_3mc", "defect": "Y on a site of Al next to a vacancy of Al", "symbol": "Y_Al–v_Al(-3)", "charge": -3, "series": ["Core-level shifts of Y in wurtzite AlN", "Core-level shifts of the host's atoms around a guest on a site of Al next to a vacancy of Al in wurtzite AlN"], "method": "Every value is calculated by DFT, and not measured, in the plane-wave PAW program VASP 6.6.1. The cell has 160 sites, on a lattice from r²SCAN in our DFT code, with one mean-value k-point, a cutoff of 410 eV and the PAW files Al_GW, N and Y_sv. The start is the lowest state of this charge in an earlier search of many sites, shapes and spins, in r²SCAN and HSE06. Its relaxation is in the meta-GGA r²SCAN, as a closed shell. That state's bonds, charges and core levels are used to choose at most three atoms, within 5.5 Å of the defect. On that structure, r²SCAN, the screened hybrid HSE06 and the GGA PBEsol give each one's binding energy as the difference of two total energies (ΔSCF), without and with a whole core hole. Its electron leaves the cell, the valence electrons relax, and the atoms and the other core electrons are held. The hole has no spin, and there is no spin–orbit coupling. Such an energy holds a constant of the PAW file, so only its shift is given, from a reference in the same supercell. Our own code aligns each cell with the perfect one by its far atoms' core levels, and takes out the potential of a charged defect's images, as Kumagai and Oba's point charges (Phys. Rev. B 89, 195205) in the crystal's calculated static permittivity. Bader charges are from critic2, with the smooth valence density summed in the whole density's basins, so they can differ from all-electron ones. The warm-ups start from neutral atoms' density, which in a charged cell draws a harmless warning from VASP's mixer (BRMIX).", "definitions": "A positive shift is to a higher binding energy. It's that between two peaks of one sample, with one Fermi level, in the limit of few defects. A defect that moves the Fermi level also moves all the peaks together, which isn't counted. A charged defect's own potential is counted, with no screening by free carriers or by a nearby defect of the other sign. The initial-state part is from the Kohn–Sham core level in the ground state, and the screening part is the rest, which is negative where the electrons screen the hole better than at the reference. The final state is the one that an SCF with a closed shell reached, and there are no satellites, widths or intensities. Few atoms lie beside a dilute defect, so a shift doesn't show that its peak could be seen. A small v is a vacancy.", "lab_check": "This method missed its lab check, whose mark was a mean miss of 25%. On 36 shifts of a host's atom with one or two known bonds changed, r²SCAN's mean miss was 0.63 eV, or 56% of the measured shifts' mean size (59% in HSE06 and 52% in PBEsol). Of the 34 that were measured at 0.3 eV or more, it gave 33 the right sign and 1 almost no shift, but it gave the smaller shift of Si–H in silicon the wrong sign. All are lines of O, C, Si, Ge or As, so no metal's line was checked, and none was measured at a lone defect in a bulk crystal. They are of the same bond at a surface, at an interface or in a film, where its strain, screening and charge differ. Our shift was too large in 13 of the 14 where our defect was charged (mostly O–H), and too small in 15 of the 22 where it was neutral. On 6 shifts between two forms of a guest, mostly in heavily doped or implanted samples, r²SCAN's mean miss was 2.55 eV (89%), with every sign right. Most of that miss is from two shifts in SiO₂ between forms of opposite charge, which it made about 2.5 times too large.", "known_error": "In our tests in r²SCAN, a cell about twice as large moved 35 shifts at 16 charged defects by a mean 0.02 eV (1.5% of their mean size) and at most 0.08, and 12 shifts at 6 neutral ones by a mean 0.04 eV (6%) and at most 0.15, at a deep defect in silicon. A cutoff of 600 eV with harder PAW files for the light elements moved 20 shifts by a mean 0.01 eV (0.7%). Like atoms' core levels in the perfect cells differ by up to 0.04 eV, and mostly by under 0.01, so a shift of under 0.1 eV means little. Searching 61 defects again, with three times the random moves, found a lower state at 7 of their 183 stable charges (4%).", "notes": ["In our tests on a few gas molecules, the frozen core of this PAW file for Al put two Al 2p shifts a mean 0.15 eV (12%) off all-electron ΔSCF's in PySCF."], "lines": [{"line": "Y 3d", "atom": "Y1", "which": "the defect's own Y", "neighbours_in_r²SCAN": "5 N at 2.08 to 2.48 Å", "Bader_charge_in_r²SCAN_e": 1.98, "against": "the line of Y_Al(0) in the same crystal", "shift_eV": {"r²SCAN": -1.54, "HSE06": -1.53, "PBEsol": -1.5}, "agreement_between_methods": "The three methods agree on the sign. They span 0.04 eV, or 3% of their mean size.", "parts_in_r²SCAN_eV": {"initial_state": -1.52, "screening": -0.02}, "alignment_and_images_included_in_r²SCAN_eV": -1.29, "reference_sites_in_r²SCAN": [{"neighbours": "5 N at 2.16 to 2.92 Å", "Bader_charge_e": 1.95}]}, {"line": "N 1s", "atom": "N3", "which": "the N whose bonds the defect changes most, or one of several such, which is on or near a site of its own, 2.1 Å from the nearest part of the defect", "neighbours_in_r²SCAN": "3 Al at 1.77 to 2.13 Å and 1 Y at 2.08 Å", "Bader_charge_in_r²SCAN_e": -2.23, "against": "the line of N in the perfect crystal", "shift_eV": {"r²SCAN": -2.97, "HSE06": -2.99, "PBEsol": -2.84}, "agreement_between_methods": "The three methods agree on the sign. They span 0.15 eV, or 5% of their mean size.", "parts_in_r²SCAN_eV": {"initial_state": -2.84, "screening": -0.13}, "alignment_and_images_included_in_r²SCAN_eV": -1.24, "reference_sites_in_r²SCAN": [{"neighbours": "4 Al at 1.89 to 1.90 Å", "Bader_charge_e": -2.4}]}, {"line": "Al 2p", "atom": "Al17", "which": "of the Al at and around the defect, the one with the largest initial-state shift, which is on or near a site of its own, 3.2 Å from the nearest part of the defect", "neighbours_in_r²SCAN": "4 N at 1.77 to 1.92 Å", "Bader_charge_in_r²SCAN_e": 2.39, "against": "the line of Al in the perfect crystal", "shift_eV": {"r²SCAN": -1.7, "HSE06": -1.71, "PBEsol": -1.66}, "agreement_between_methods": "The three methods agree on the sign. They span 0.05 eV, or 3% of their mean size.", "parts_in_r²SCAN_eV": {"initial_state": -1.66, "screening": -0.04}, "alignment_and_images_included_in_r²SCAN_eV": -1.2, "reference_sites_in_r²SCAN": [{"neighbours": "4 N at 1.89 to 1.90 Å", "Bader_charge_e": 2.4}]}], "structure_in_r²SCAN": {"shape": "One Y lies 0.55 Å from a 4-fold site of Al, with 5 N at 2.08 to 2.48 Å. A 4-fold site of Al is empty, 2.54 Å from the Y. Of the host's other atoms, these have drawn together: Al–N from 3.08 to 2.13 Å.", "largest_force_eV_per_Å": 0.01, "nearest_and_most_shifted_atoms": {"columns": "atom, x, y and z (Å from the defect's middle), Bader charge (e), and initial-state shift (eV; Al 2p, N 1s and Y 3d) from its own site in the perfect crystal, or for one of the defect's own atoms from its reference", "rows": ["Y1 -0.698 -0.408 0.983 +1.98 -1.52", "N2 2.396 -0.595 -1.594 -2.33 -2.78", "N3 1.026 0.601 1.544 -2.23 -2.84", "N4 0.697 2.398 -1.596 -2.33 -2.77", "N5 -1.072 -0.621 -1.457 -2.31 -1.97", "N6 -2.649 0.577 0.817 -2.29 -1.81", "N7 -0.837 -2.599 0.813 -2.30 -1.80", "N8 -0.877 -0.504 3.425 -2.33 -1.77", "Al9 -0.890 -2.414 -1.058 +2.39 -1.53", "Al10 -2.527 0.442 -1.057 +2.39 -1.55", "Al11 -0.840 -0.481 -3.305 +2.39 -1.10", "Al12 2.238 -0.483 -3.385 +2.39 -1.56", "Al13 0.705 2.198 -3.388 +2.39 -1.55", "N14 0.682 0.404 -4.023 -2.40 -1.21", "Al15 3.765 0.390 -0.984 +2.40 -1.66", "Al16 -0.832 3.087 -0.983 +2.39 -1.62", "Al17 2.406 -0.501 1.573 +2.39 -1.66"]}, "references": {"Y_Al(0)": "One Y lies on a 4-fold site of Al, with 5 N at 2.16 to 2.92 Å."}, "primitive_cell_Å": ["3.1071 0.0000 0.0000", "-1.5536 2.6908 0.0000", "0.0000 0.0000 4.9789"], "supercell_matrix": [[-4, 0, 0], [1, -2, 2], [2, 5, 0]], "nearest_image_Å": 12.4}, "run_times": ["r²SCAN relaxation in VASP, with core levels and a triplet's single point, 2 runs (159 to 160 atoms): 799 to 993 s each on 16 vCPUs (AMD EPYC, Intel Xeon).", "r²SCAN relaxation of the perfect cell in VASP, with core levels (160 atoms): 205 s on 16 vCPUs (AMD EPYC).", "r²SCAN single point in VASP, and its Bader charges in critic2, 3 runs (159 to 160 atoms): 231 to 245 s each on 16 vCPUs (AMD EPYC).", "r²SCAN single points without a core hole and with each, in VASP, from a semilocal warm-up, 4 runs (159 to 160 atoms): 252 to 734 s each on 16 vCPUs (AMD EPYC, Intel Xeon).", "HSE06 single point without a core hole, in VASP, from a semilocal warm-up, 3 runs (159 to 160 atoms): 523 to 627 s each on 16 vCPUs (AMD EPYC, Intel Xeon).", "HSE06 single point with a core hole, in VASP, from a semilocal warm-up, 6 runs (159 to 160 atoms): 383 to 928 s each on 16 vCPUs (AMD EPYC, Intel Xeon).", "PBEsol single points without a core hole and with each, in VASP, from a semilocal warm-up, 4 runs (159 to 160 atoms): 89 to 440 s each on 16 vCPUs (AMD EPYC, Intel Xeon).", "PBEsol single point without a core hole, in VASP, from a semilocal warm-up (160 atoms): 59 s on 16 vCPUs (Intel Xeon)."]}